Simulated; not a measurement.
{"formula": "K3Ge(OH)S3·H2O", "space_group": "P-1", "property": "elastic stiffness", "method": {"name": "r²SCAN, from the stresses under strains of about 1% with the atoms relaxed, at 0 K", "program": "dft", "known_error": "In our tests of r²SCAN on semiconductors and insulators without moments, the bulk modulus was typically 6% from the measured one (167 crystals), and the shear modulus 4%, mostly too high (57)."}, "notes": ["The constants are the independent ones, in Voigt's notation, with x along a and y in the plane of a and b.", "The first three moduli are a polycrystal's, as Hill's means of Reuss's and Voigt's bounds, and they give the sound speeds and the Debye temperature. The hydrostatic bulk modulus is a single crystal's, in the limit of zero pressure. The minimum conductivity is Cahill's estimate of what vibrations alone would carry in the same solid fully disordered, at high temperature, and isn't the crystal's.", "An elastically stable crystal can still have unstable vibrations.", "The remaining notes are on the crystal's structure and ground state.", "The gap in r²SCAN is typically 20 to 30% too narrow, by our tests."], "structure": {"cell": {"a": 6.683, "b": 7.471, "c": 10.013, "alpha": 87.54, "beta": 82.14, "gamma": 69.63}, "sites": [["K", "2i", 0.1111, 0.3785, 0.2272], ["K", "2i", 0.2524, 0.7367, 0.4432], ["K", "2i", 0.2597, 0.8573, 0.0594], ["Ge", "2i", 0.3062, 0.1111, 0.7253], ["O", "2i", 0.3997, 0.0032, 0.2915], ["O", "2i", 0.4577, 0.5071, 0.2101], ["H", "2i", 0.3556, 0.0796, 0.3751], ["H", "2i", 0.4365, 0.4328, 0.8279], ["H", "2i", 0.4462, 0.6199, 0.7652], ["S", "2i", 0.1645, 0.8863, 0.7432], ["S", "2i", 0.2293, 0.2967, 0.5506], ["S", "2i", 0.2292, 0.271, 0.9148]], "relaxed_in": "r²SCAN", "starting_structure": "a calculated one from the Materials Project"}, "values": {"bulk_modulus_GPa": 19.2, "shear_modulus_GPa": 10.6, "young_modulus_GPa": 26.9, "poisson_ratio": 0.27, "elastically_stable": true, "elastic_constants_GPa": {"C11": 40.2, "C12": 16.2, "C13": 8.7, "C22": 28.6, "C23": 10.3, "C33": 36.7, "C44": 11.8, "C55": 8.7, "C66": 12.4, "C14": -3.2, "C15": 0.3, "C16": 3.6, "C24": -3.4, "C25": 1.3, "C26": 1.4, "C34": 2.8, "C35": -0.1, "C36": -0.1, "C45": 0.1, "C46": 0.4, "C56": -2.2}, "density_g_per_cm3": 2.3, "hydrostatic_bulk_modulus_GPa": 18.9, "bulk_modulus_bounds_GPa": [18.9, 19.5], "shear_modulus_bounds_GPa": [10.0, 11.3], "universal_anisotropy_index": 0.67, "bulk_over_shear_modulus": 1.81, "young_moduli_along_x_y_z_GPa": [29.8, 19.8, 31.0], "linear_compressibilities_along_x_y_z_per_TPa": [13.2, 22.6, 17.2], "longitudinal_sound_speed_km_per_s": 3.81, "transverse_sound_speed_km_per_s": 2.15, "mean_sound_speed_km_per_s": 2.39, "debye_temperature_K": 265, "minimum_lattice_thermal_conductivity_W_per_m_K": 0.63}, "measured": ["Measured on K3GeS3(OH)(H2O) (triclinic): density 2.306 g/cm³ (203 K, calculated from X-ray cell)."], "ground_state": {"method": "r²SCAN", "program": "dft", "energy_above_hull_meV_per_atom": 0, "magnetic_order": "none"}, "run_times": {"this_property": ["r²SCAN relaxation in a fixed cell for the elastic constants, 13 runs (24 atoms, 48 k-points): from 20 s (4 steps) to 34 s (5 steps) on 16 vCPUs (AMD EPYC), summing to 6.2 min."]}}